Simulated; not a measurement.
{"formula": "Ca4CeN4", "space_group": "C2/m", "property": "relaxed structure and formation energy", "method": {"name": "r²SCAN", "program": "dft", "known_error": "On compounds other than oxides and halides in our tests, it missed measured formation enthalpies by 0.06 eV per atom and volumes by 1.6% on average. Its competing phases and elements may have used any of our builds. Put on one zero, their energies agreed within 0.13 meV per atom in nine of ten, but about one magnetic run in fifty ended in another state."}, "notes": ["A learned potential took the relaxation's first steps, and DFT finished it. No distortion of lower symmetry was looked for, except any that an order of spins or orbitals brings, so the crystal may be unstable against one.", "The hull is built from a list of measured and predicted phases of these elements, in the same method. Most of those were relaxed by a learned potential and then loosely by DFT, which in a few left the potential's cell as it was.", "A label such as Ca1 counts that element's sites, in the structure's order.", "The formation energy is relative to fcc Ca, fcc Ce and N₂ molecules.", "Our list of phases has no other structure of this formula, so none was compared."], "caution": "Some of these results are doubtful; see the notes after them.", "structure": {"cell": {"a": 11.791, "b": 3.59, "c": 8.854, "beta": 121.24}, "sites": [["Ca", "4i", 0.2046, 0, 0.8184], ["Ca", "4i", 0.3752, 0, 0.6203], ["Ce", "2a", 0, 0, 0], ["N", "4i", 0.2117, 0, 0.2953], ["N", "4i", 0.417, 0, 0.1]], "relaxed_in": "r²SCAN", "before_relaxation": {"source": "a calculated one from the Alexandria database", "space_group": "C2/m", "cell": {"a": 11.85, "b": 3.607, "c": 8.888, "beta": 121.11}, "sites": [["Ca", "4i", 0.205, 0, 0.8178], ["Ca", "4i", 0.3761, 0, 0.6199], ["Ce", "2a", 0, 0, 0], ["N", "4i", 0.2105, 0, 0.2945], ["N", "4i", 0.4172, 0, 0.0995]]}}, "values": {"formation_energy_eV_per_atom": -1.166, "energy_above_hull_meV_per_atom": 40, "cohesive_energy_eV_per_atom": 4.66, "band_gap_eV": 0.63, "gap_is_direct": false, "least_direct_gap_eV": 0.81, "density_g_per_cm3": 3.69, "volume_Å3_per_atom": 17.81, "magnetic_order": "none", "dimensions_of_bonding": 3, "is_polar": false, "nearest_neighbours_Å": {"Ca–N": 2.37, "Ce–N": 2.42}, "neighbours": {"Ca1": "5 N (1 at 2.45, 2 at 2.50 and 2 at 2.62 Å) [CaN₅ square pyramid]", "Ca2": "4 N (2 at 2.37, 1 at 2.42 and 1 at 2.50 Å) [CaN₄, with angles of 93, 98, 99 and 161°]", "Ce": "6 N (4 at 2.42 and 2 at 2.51 Å) [CeN₆ octahedron, angles 84 to 96°]", "N1": "5 Ca (2 at 2.37 and 3 at 2.50 Å) and 1 Ce at 2.51 Å", "N2": "4 Ca (1 at 2.42, 1 at 2.45 and 2 at 2.62 Å) and 2 Ce at 2.42 Å"}, "shortest_distances_of_other_pairs_Å": {"Ca–Ca": 3.15, "Ca–Ce": 3.4, "Ce–Ce": 3.59}, "lowest_mixture_of_other_formulas": [{"formula": "Ca3N2", "space_group": "Ia-3", "share_of_atoms": 0.556, "formation_energy_eV_per_atom": -0.953, "structure_is_from": "the Materials Project"}, {"formula": "CaCeN2", "space_group": "R-3m", "share_of_atoms": 0.444, "formation_energy_eV_per_atom": -1.522, "structure_is_by_analogy": true}], "energy_above_that_mixture_meV_per_atom": 40}, "notes_on_the_results": {"notes": ["With a gap as narrow as this crystal's, r²SCAN can put the wrong valley lowest, as it does in Ge.", "Through its 5 N, Ca1 shares edges with 5 Ca and 3 Ce, and corners with 7 Ca (Ca–N–Ca 97 to 179°) and 2 Ce. Through its 4 N, Ca2 shares edges with 3 Ca and 2 Ce, and corners with 9 Ca (Ca–N–Ca 97 to 179°) and 1 Ce. Through its 6 N, Ce shares edges with 10 Ca and 2 Ce, and corners with 6 Ca.", "The relaxed crystal is itself among the listed phases, one from Alexandria.", "No moments survive from a start with parallel spins.", "The band gap is indirect, from the zone-boundary point k = (1, 0, 0) to Γ. The least direct gap lies at Γ. Here k is in the reciprocal axes of the conventional cell.", "At its size, the gap in r²SCAN is typically 20 to 40% too narrow, by our tests, and can be under half the real one."]}, "run_times": {"relaxation_and_ground_state": ["The learned potential PET-MAD, first guess at the structure, which DFT may not use (9 atoms): 21 s on 4 vCPUs (Intel Xeon).", "r²SCAN single point (9 atoms, 81 k-points, spin-polarised): 12 s on 4 vCPUs (Intel Xeon 6975P-C).", "r²SCAN single point, 2 runs (9 atoms): 5 s (240 k-points) and 7 s (288 k-points) on 16 vCPUs.", "r²SCAN relaxation (9 atoms, 120 k-points, 7 steps): 21 s on 4 vCPUs (Intel Xeon 6975P-C).", "r²SCAN single point with band energies, 2 runs (9 atoms, 144 k-points): 4 s (bands at 20 k-points) and 7 s (bands at 232 k-points) on 16 vCPUs (AMD EPYC).", "r²SCAN single point with band energies (9 atoms, 144 k-points, bands at 10 k-points): 10 s on 4 vCPUs (Intel Xeon 6975P-C).", "Together these used 10 vCPU-minutes."]}}